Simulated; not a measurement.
{"material": "amorphous Ge₄₀Sb₂₃Te₃₇", "nominal_atomic_percent": {"Ge": 40.0, "Sb": 23.0, "Te": 37.0}, "how_its_cells_were_made": "A learned potential (a NEP) cooled 6 melts of about 100 atoms (starting temperature 1200 K) at 0.7 K/ps, under 0.3 GPa, and another, PET-MAD, annealed them. VASP, in r²SCAN+rVV10 without spin, then relaxed each glass's atoms and volume at 0 K. The melts were cooled under a load, which was chosen to bring six trial glasses near their measured densities. So fast a quench leaves more disorder than a real glass has, and the composition may really crystallise or unmix.", "cell": "Number 2 of 6. One cell's values scatter about the glass's.", "atoms_in_the_cell": {"Ge": 41, "Sb": 24, "Te": 38}, "structure": {"method": "A learned potential's quench, last relaxed in r²SCAN+rVV10 by our DFT code.", "cubic_cell_side_angstrom": 14.727, "positions_angstrom": {"Ge": [[4.93, 10.53, 1.92], [5.17, 1.55, 0.55], [6.43, 7.2, 3.22], [4.07, 5.01, 0.65], [11.57, 5.8, 0.43], [4.84, 2.41, 13.0], [2.94, 0.68, 9.71], [8.36, 3.85, 3.23], [8.61, 6.23, 2.64], [14.13, 1.6, 9.25], [4.15, 14.09, 0.48], [6.72, 1.41, 11.75], [6.06, 3.58, 4.02], [14.53, 13.25, 11.88], [8.82, 8.74, 9.22], [10.75, 14.67, 2.74], [5.92, 12.48, 0.87], [6.2, 2.06, 5.97], [13.02, 1.89, 12.6], [12.93, 11.02, 9.25], [1.03, 10.25, 6.69], [13.6, 11.33, 3.26], [6.11, 3.1, 8.23], [11.01, 5.24, 8.93], [7.52, 0.78, 0.56], [13.32, 3.04, 1.91], [0.79, 2.9, 0.76], [0.44, 3.28, 6.81], [1.74, 5.02, 14.58], [10.92, 12.01, 8.06], [12.58, 7.22, 2.37], [2.34, 1.79, 7.55], [7.79, 4.21, 14.14], [12.36, 8.68, 8.41], [10.31, 11.34, 1.22], [1.9, 8.59, 13.34], [4.51, 7.11, 1.72], [8.86, 2.75, 1.12], [4.67, 13.23, 7.54], [4.45, 3.18, 2.22], [0.26, 11.98, 8.28]], "Sb": [[4.16, 8.83, 5.66], [1.22, 4.8, 4.71], [5.4, 5.0, 13.08], [0.53, 0.71, 13.83], [2.05, 2.44, 3.1], [6.59, 12.06, 13.04], [4.92, 6.92, 8.82], [12.87, 6.33, 7.15], [2.22, 10.79, 2.39], [7.15, 5.4, 9.82], [11.75, 13.95, 6.29], [13.19, 10.78, 11.9], [1.95, 12.85, 10.2], [14.19, 13.57, 1.11], [8.3, 14.36, 12.95], [4.73, 8.55, 11.16], [8.47, 12.94, 8.98], [6.37, 9.18, 7.65], [0.36, 5.28, 8.68], [11.35, 3.08, 0.12], [5.68, 0.66, 9.36], [2.4, 2.3, 11.89], [8.56, 0.72, 5.67], [0.34, 7.25, 0.43]], "Te": [[5.26, 8.85, 14.71], [2.34, 13.79, 2.33], [10.34, 7.67, 3.87], [0.56, 8.94, 11.1], [1.74, 11.05, 14.31], [7.46, 7.86, 11.61], [12.74, 2.39, 7.04], [4.03, 0.55, 5.7], [4.02, 13.75, 12.63], [6.74, 9.77, 3.68], [11.05, 7.55, 10.48], [11.06, 12.25, 4.06], [3.12, 11.48, 5.52], [5.51, 5.83, 5.25], [10.15, 11.21, 11.34], [7.6, 13.71, 2.46], [9.06, 10.36, 13.75], [11.28, 13.71, 0.23], [13.22, 4.78, 3.94], [12.62, 9.95, 1.09], [3.65, 4.0, 7.91], [13.42, 0.7, 3.2], [7.08, 12.61, 6.45], [10.39, 9.7, 6.88], [9.25, 0.91, 8.43], [2.33, 7.76, 2.97], [13.98, 9.29, 5.04], [9.82, 3.33, 5.28], [13.5, 3.83, 10.7], [13.01, 6.71, 13.21], [8.89, 3.12, 11.97], [14.57, 13.7, 6.39], [9.03, 6.55, 0.01], [12.5, 14.66, 10.75], [5.11, 10.87, 9.54], [2.3, 5.23, 11.98], [2.17, 8.09, 7.59], [8.75, 6.36, 7.69]]}}, "density": {"method": "The volume that VASP's r²SCAN+rVV10 gave after the learned potential's quench.", "known_error": "It was about 4% under the measured density in 32 chalcogenide glasses and films.", "g_per_cm3": 5.59}, "thermal_conductivity": {"method": "Calculated by the harmonic theory of Allen and Feldman, in r²SCAN+rVV10 without spin, by our plane-wave PAW DFT code. That relaxed the cell's atoms again at its volume, to 0.003 eV/Å, and found its force constants by perturbation theory, at 300 eV and Γ. They were interpolated to 4×4×4 wavevectors. The long-ranged forces of the Born charges are left out in this cell, where the filled and empty levels at that k-point, which may be a defect's, lie within 0.5 eV, and the levels there are smeared by 0.05 eV. A mode's diffusivity sums its couplings to the others by the heat flux, and we gave that sum's delta function a Gaussian's standard deviation of 0.33 meV, which is four spacings of the lower half of the modes. The modes have Bose–Einstein statistics, and the structure is frozen at every temperature. Anharmonicity, the long free paths of sound waves, any electrons' heat and a film's interfaces are left out.", "known_error": "It usually reads low, and it failed its check on changes. For about 35 chalcogenide glasses and films at room temperature, it gave a median of about 0.75 of the measured value, and 0.6 to 1.15 for eight in ten. Most bulk selenides read about 0.7, as did Ge₂Sb₂Te₅, the best-measured film, while one laboratory's films and two Te-rich glasses mostly read high. It followed the changes among bulk Ge–Ga–Se glasses, but among like tellurides it did worse than assuming none. Other temperatures are unchecked, and many such glasses soften or crystallise below 600 K.", "at_300_k_w_per_m_k": 0.15, "along_x_y_and_z_at_300_k_w_per_m_k": [0.156, 0.162, 0.134], "by_temperature_w_per_m_k": {"100 K": 0.14, "150 K": 0.146, "200 K": 0.148, "250 K": 0.15, "300 K": 0.15, "400 K": 0.151, "500 K": 0.151, "600 K": 0.151}}, "run_times": ["r²SCAN+rVV10 relaxation, perturbation theory and Allen–Feldman sums in our DFT code (103 atoms): 2,932 s on 16 vCPUs (AMD EPYC)."]}